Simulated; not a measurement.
{"formula": "CaRhZn11", "space_group": "C2/m", "property": "Bader charges", "method": {"name": "r²SCAN, with Bader's analysis of the density", "program": "our DFT code", "known_error": "In our tests on over 100 crystals, our DFT code's and VASP's mean charges of an element differed by 0.01 e in the median, and by about 0.3 e at most, in perchlorates, where our DFT code's match a calculation with all the electrons."}, "notes": ["Sites are numbered by element in the order of the structure's list, and are given only where an element's atoms differ by 0.05 e or more.", "A Bader charge is not an oxidation state: in a salt it's usually smaller, and in an alloy it also counts how the atoms share the space.", "Our own script averages the atoms' charges, and gives any maximum of the density on a bond between two like atoms of a non-metal or metalloid to those atoms.", "Electrons between the atoms, as in an electride, count as an atom's unless the density has a maximum there."], "values": {"mean_charges_e": {"Ca": 1.38, "Rh": -0.91, "Zn": -0.04}, "charges_of_unlike_sites_e": {"Zn1": 0.04, "Zn2": -0.18, "Zn3": -0.06, "Zn4": 0.02}, "mean_basin_volumes_Å3": {"Ca": 13.6, "Rh": 18.9, "Zn": 15.2}}, "structure": {"cell": {"a": 5.085, "b": 12.65, "c": 6.673, "beta": 111.41}, "sites": [["Ca", "2a", 0, 0, 0], ["Rh", "2c", 0, 0, 0.5], ["Zn", "2d", 0, 0.5, 0.5], ["Zn", "4e", 0.25, 0.25, 0], ["Zn", "8j", 0.113, 0.3886, 0.2209], ["Zn", "8j", 0.1588, 0.1746, 0.3574]], "relaxed_in": "r²SCAN", "starting_structure": "a calculated one from the Alexandria database"}, "ground_state": {"method": "r²SCAN", "program": "our DFT code", "energy_above_hull_meV_per_atom": 35, "magnetic_order": "none"}, "run_times": {"this_property": ["Our DFT code, r²SCAN single point with Bader charges (13 atoms, 450 k-points): 21 s on 16 vCPUs (AMD EPYC)."]}}